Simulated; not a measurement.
{"material": "P6₄22 TaSi₂(0001) on Pm-3m BaMoO₃(100)", "family": "joints between two conductors", "design": {"substrate": "BaMoO3", "film": "TaSi2", "fit": 1}, "method": "Our DFT code. r²SCAN+rVV10 with PAW at 480 eV and a dipole correction, on two stoichiometric slabs that meet at one interface, in vacuum. Each slab is about 12 Å thick. The learned potential PET-MAD, with D3, thins the strained film, relaxes each slab's far face, and searches the placings of a few stored endings. It moves a magnetic metal, and some other magnets, only as a whole, and those thin as a usual metal does. For up to three pairs of endings, DFT then relaxes up to 6 Å on each side of the interface, with the rest of the film rigid, and the same atoms of each slab alone. The values are those of the pair with the highest work of separation less the cost of its two cuts, which is the potential's less what the bare slabs gain in DFT. The crystals were relaxed once beforehand in VASP's r²SCAN+rVV10, and PET-MAD ranked their faces.", "check_against_measurements": {"summary": "The works were compared with published values for 30 pairs. The 6 pairs of solid elements, whose values rest on estimated surface energies, were 0.27 J/m² off (root mean square), but the 24 of a metal on a carbide, nitride or boride, mostly measured as liquid drops and then raised by 28% (the median by which the solid metals' calculated surface energies exceed their liquids' measured surface tensions), were 1.3 J/m² too high on average, and their differences hardly beat predicting none (1.15 against 1.26 J/m²). The work functions of 41 faces, nearly all of elements, were 0.31 eV off, and 0.11 eV too low on average. Works between other compounds, and the distance, are unchecked. About a fifth of the library was added after this comparison: most of its magnets, ordered alloys and semimetals, every crystal of over 24 atoms, and those with Pr, Nd or a noble gas.", "properties": {"work of separation": {"bar": "missed, with an error in a change of 1.18 J/m², against a bar of 0.45 and 1.44 for predicting no change", "least_change_taken_as_resolved": "1.45 J/m²"}, "contact potential": {"bar": "missed, with an error in a change of 0.41 eV, against a bar of 0.30 and 0.82 for predicting no change", "least_change_taken_as_resolved": "0.45 eV"}}}, "no_result": "The electrons did not reach self-consistency.", "run_times": ["structure search with the learned potential PET-MAD and D3 (180 atoms): 467 s on 16 vCPUs (AMD EPYC).", "r²SCAN+rVV10 relaxation of a slab in our DFT code, 3 runs (90 to 180 atoms): 368 to 2,218 s each on 16 vCPUs (AMD EPYC).", "r²SCAN+rVV10 single point of a slab in our DFT code, 2 runs (90 to 180 atoms): 588 to 6,341 s each on 16 vCPUs (Intel Xeon).", "a step, with no result: 3,793 s on 16 vCPUs (AMD EPYC).", "r²SCAN+rVV10 relaxation of a slab in our DFT code, 2 runs (90 to 180 atoms): 199 to 562 s each on 16 vCPUs (AMD EPYC, Intel Xeon).", "r²SCAN+rVV10 single point of a slab in our DFT code, 2 runs (90 to 180 atoms): 60 to 361 s each on 16 vCPUs (AMD EPYC)."]}